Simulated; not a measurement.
{"formula": "VNi3Ga2", "space_group": "P4/mmm", "property": "electric field gradients and quadrupole couplings", "method": {"name": "r²SCAN", "program": "our DFT code", "known_error": "In our tests on 74 crystals, none a known magnet or with a U, 83 quadrupole couplings lay typically 10% from the measured ones, but small ones can be far off, and in four salts with nearly degenerate d orbitals Fe's Mössbauer splittings were mostly 1.6 to 3 times too large."}, "notes": ["The gradients are for atoms at rest. Vzz is the tensor's principal value of largest size. A coupling is the size of eQVzz/h, for the isotope's tabulated quadrupole moment Q (Stone, IAEA, INDC(NDS)-0833, 2021). A site's number counts its element's sites in the structure's order.", "The gradients are those of the magnetic state, whose order, uneven filling of the orbitals or slight distortion can give a site a gradient or an asymmetry that the structure's symmetry forbids. Where it makes a site's atoms differ, the largest is given. An NQR line leaves out the hyperfine field of that order, which would split it.", "The remaining notes are on the crystal's structure and ground state.", "r²SCAN can give a metal moments that are too large, or that the real one lacks, and can choose the wrong order."], "caution": "Some of these results are doubtful; see the notes after them.", "values": {"sites": {"V": {"Vzz_1e21_V_per_m2": 1.39, "asymmetry": 0.0, "isotope": "51V", "quadrupole_coupling_size_MHz": 1.74, "highest_NQR_line_MHz": 0.374}, "Ni1": {"Vzz_1e21_V_per_m2": 0.84, "asymmetry": 0.0, "isotope": "61Ni", "quadrupole_coupling_size_MHz": 3.31, "highest_NQR_line_MHz": 1.65}, "Ni2": {"Vzz_1e21_V_per_m2": -2.14, "asymmetry": 0.0, "isotope": "61Ni", "quadrupole_coupling_size_MHz": 8.39, "highest_NQR_line_MHz": 4.2}, "Ga": {"Vzz_1e21_V_per_m2": -1.35, "asymmetry": 0.0, "Vzz_axis": "along c", "isotope": "69Ga", "quadrupole_coupling_size_MHz": 5.59, "highest_NQR_line_MHz": 2.79}}}, "structure": {"cell": {"a": 2.786, "c": 9.275}, "sites": [["V", "1a", 0, 0, 0], ["Ni", "1d", 0.5, 0.5, 0.5], ["Ni", "2h", 0.5, 0.5, 0.1748], ["Ga", "2g", 0, 0, 0.335]], "relaxed_in": "r²SCAN", "starting_structure": "a calculated one from the Alexandria database"}, "ground_state": {"method": "r²SCAN", "program": "our DFT code", "energy_above_hull_meV_per_atom": 56, "magnetic_order": "antiferromagnetic"}, "notes_on_the_results": {"notes": ["By Löwdin's projections, Ga's p orbital along the axis of Vzz holds 0.93 electrons, and the two across it 0.82 each on average. These counts move charge from anions to cations, so they compare only between sites with like neighbours, and to about 0.03 electron. In our tests an imbalance of under 0.2 electron followed the gradient poorly.", "The gradient at Ni1 and Ni2 is less sure than the known error says. In our repeats of gradients over 0.3 × 10²¹ V/m² that passed our other checks, our DFT code's and VASP's sizes differed by over a quarter at 17 of 48 sites of Ni and 12 of 44 of Ir, against 4% of all others.", "At V, Ni1 and Ni2, a coarser mesh of k-points may change the gradient by up to a quarter, or by 0.04 × 10²¹ V/m² where it is small."]}, "run_times": {"this_property": ["Our DFT code, r²SCAN single point with electric field gradients, 2 runs (12 atoms, spin-polarised): 21 s (676 k-points) and 52 s (1,296 k-points) on 16 vCPUs (AMD EPYC).", "Our DFT code, r²SCAN single point (12 atoms, 648 k-points, spin-polarised): 32 s on 16 vCPUs (AMD EPYC).", "Together these used 28 vCPU-minutes."]}}